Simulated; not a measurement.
{"formula": "Cs2SO4", "space_group": "Pnma", "property": "the optical frequencies, with the atoms that move in each", "method": {"name": "lattice dynamics at Γ, starting from the crystal as relaxed in r²SCAN+D3", "program": "our DFT code", "run_in": "r²SCAN+D3", "as_run": ["Our DFT code calculated the vibrations at Γ by perturbation theory in r²SCAN+D3, for the relaxed crystal."], "in_general": "The harmonic frequencies at the zone centre of the primitive cell are calculated in the ground state's own method and magnetic order, for a metal or an insulator. They leave out the longitudinal shift, anharmonicity and the rest of the zone, so they can't show that a crystal is stable. Against 15 or more crystals' measurements, r²SCAN's and HSE06's highest frequency was typically 2 or 3% off, more if soft. Our DFT code gives the force constants, or VASP the forces on displaced atoms, from which our own scripts take them. The scripts impose the crystal's symmetry and the acoustic sum rule, and find the modes."}, "notes": ["Our DFT code calculated the vibrations at Γ by perturbation theory in r²SCAN+D3, for the relaxed crystal."], "values": {"lowest_optical_vibration_at_Γ_in_cm⁻¹": 41, "highest_vibration_at_Γ_without_the_longitudinal_shift_in_cm⁻¹": 1136}, "structure": {"cell": {"a": 8.205, "b": 6.224, "c": 10.891}, "sites": [["Cs", "4c", 0.0131, 0.25, 0.1987], ["Cs", "4c", 0.3255, 0.25, 0.9083], ["S", "4c", 0.2583, 0.25, 0.5827], ["O", "4c", 0.2021, 0.25, 0.4527], ["O", "4c", 0.4387, 0.25, 0.5884], ["O", "8d", 0.1937, 0.0551, 0.645]], "relaxed_in": "r²SCAN+D3", "starting_structure": "a measured one from the Crystallography Open Database"}, "notes_on_the_results": {"notes": ["Optical vibrations at Γ in cm⁻¹, each with the element that has the largest share of its kinetic energy: 41 (79% Cs), 46 (86% Cs), 50 (78% Cs), 52 (91% Cs), 52 (89% Cs), 54 (99% Cs), 57 (78% Cs), 57 (94% Cs), 59 (80% Cs), 60 (99% Cs), 60 (97% Cs), 61 (98% Cs), 62 (88% Cs), 65 (94% Cs), 66 (99% Cs), 70 (94% Cs), 72 (94% Cs), 73 (86% Cs), 73 (98% Cs), 83 (87% Cs), 86 (89% Cs), 89 (75% O), 91 (75% O), 103 (63% O), 103 (73% O), 104 (73% O), 107 (78% O), 108 (65% O), 112 (60% O), 113 (67% O), 115 (75% O), 115 (56% O), 115 (95% O), 116 (86% O), 116 (96% O), 122 (94% O), 123 (63% O), 123 (77% O), 125 (72% O), 126 (81% O), 128 (79% O), 130 (81% O), 131 (68% O), 133 (86% O), 141 (67% O), 436 (100% O), 439 (100% O), 439 (100% O), 442 (100% O), 442 (100% O), 443 (100% O), 444 (100% O), 444 (100% O), 598 (78% O), 599 (78% O), 601 (79% O), 602 (78% O), 602 (77% O), 602 (77% O), 603 (78% O), 604 (78% O), 606 (78% O), 607 (80% O), 607 (79% O), 614 (80% O), 967 (100% O), 967 (100% O), 967 (100% O), 968 (100% O), 1082 (55% O), 1089 (54% O), 1089 (55% O), 1089 (54% O), 1089 (55% O), 1091 (55% O), 1092 (54% O), 1103 (55% O), 1115 (55% O), 1119 (54% O), 1136 (54% O), 1136 (54% O). In a polar crystal these are the transverse frequencies.", "Each element's frequency in cm⁻¹, if one of its atoms moved in every primitive cell, all in step, with the other atoms held, as a root mean square over sites and directions: Cs 70, S 797 and O 594. The root mean square of all the frequencies at Γ, with the three acoustic ones as zero, is 542 cm⁻¹."]}, "run_times": {"this_calculation": ["Our DFT code, r²SCAN+D3 DFPT Γ-point phonons with their ground state (28 atoms, 24 k-points): 13 min on 16 vCPUs (Intel Xeon)."]}}